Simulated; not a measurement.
{"formula": "MoSb2S", "space_group": "C2/m", "property": "surface energy and work function", "of": {"face": "(4 0 1)", "termination": "SbS, with Mo at 0.47 Å beneath it as cut"}, "method": {"name": "r²SCAN on a slab", "program": "dft", "known_error": "In our r²SCAN tests, work functions were 0.2 eV too low on average and up to 0.7 (37 faces of 16 crystals), and five elements' mean surface energies within 21% of measurement; compounds' are untested."}, "notes": ["The surface stress is rough: in our test on one face of a metal, it went from 0.8 to 1.9 N/m with the mesh and the thickness.", "The slab is bare and stoichiometric. A learned potential (PET-OMat) chose its cut and starting positions, from which r²SCAN relaxed it, with its middle held. A reconstruction may have been missed, and no other thickness was tried.", "The values leave out spin–orbit coupling."], "caution": "Some of these results are doubtful; see the notes after them.", "structure": {"cell": {"a": 36.885, "b": 6.446, "c": 6.583, "beta": 94.29}, "sites": [["Mo", "4i", 0.122, 0, 0.3278], ["Mo", "4i", 0.3779, 0, 0.6715], ["Mo", "8j", 0.1279, 0.2505, 0.6671], ["Sb", "4i", 0.0109, 0, 0.7971], ["Sb", "4i", 0.0863, 0, 0.9222], ["Sb", "4i", 0.4137, 0, 0.078], ["Sb", "4i", 0.4893, 0, 0.2032], ["Sb", "8j", 0.1629, 0.2503, 0.0729], ["Sb", "8j", 0.2389, 0.2256, 0.203], ["S", "4i", 0.1714, 0, 0.5831], ["S", "4i", 0.3285, 0, 0.4174], ["S", "8j", 0.0784, 0.25, 0.4125]], "relaxed_in": "r²SCAN", "starting_structure": "a measured one from the Crystallography Open Database", "slab": {"atoms": 96, "thickness_A": 15.5, "surface_cell": {"a": 6.45, "b": 23.67, "gamma": 82.2}}}, "values": {"surface_energy_J_per_m2": 0.42, "work_function_eV": 4.53, "tensile_surface_stress_averaged_over_directions_N_per_m": 0.7, "outer_atoms_move_out_from_slab_middle_A": {"S": 0.03, "Sb": 0.17}}, "ground_state": {"method": "r²SCAN", "program": "dft", "energy_above_hull_meV_per_atom": 0, "magnetic_order": "none"}, "notes_on_the_results": {"notes": ["The final run, on a finer mesh than the relaxation's, leaves forces of up to 0.09 eV/Å, so the moves are rough.", "The cut breaks 5.3 Mo–Sb (2.88 to 2.89 Å) bonds per nm², besides 5.3 Sb–Sb (3.34 Å) contacts, for the two new faces together."]}, "run_times": {"this_property": ["The learned potential PET-OMat, first guess at the structure, which DFT may not use (32 atoms): 13 s on 4 vCPUs (AMD EPYC).", "The learned potential PET-OMat, screening and relaxations of candidate slabs, 4 runs: from 2.0 min (at most 112 atoms, 1 face) to 6.4 min (at most 112 atoms, 13 faces) on 16 vCPUs, summing to 14 min.", "r²SCAN relaxation in a fixed cell, 4 runs (cell with vacuum): from 54 s (32 atoms, 36 k-points, 7 steps) to 3.3 min (96 atoms, 12 k-points, 5 steps) on 16 vCPUs (AMD EPYC), summing to 9.4 min.", "r²SCAN single point, 8 runs: from 67 s (32 atoms, 270 k-points) to 3.8 min (96 atoms, 27 k-points, cell with vacuum) on 16 vCPUs (AMD EPYC), summing to 18 min.", "Together these used 11 vCPU-hours.", "These runs were for 4 cuts of its faces together."]}}